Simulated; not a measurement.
{"formula": "CaAgO2", "space_group": "Cmme", "property": "surface energy and work function", "of": {"face": "(0 1 0)", "terminations": ["AgO, with CaO at 2.28 Å beneath it as cut", "CaO, with AgO at 2.28 Å beneath it as cut"]}, "method": {"name": "r²SCAN on a slab", "program": "dft", "known_error": "In our r²SCAN tests, work functions were 0.2 eV too low on average and up to 0.7 (37 faces of 16 crystals), and five elements' mean surface energies within 21% of measurement; compounds' are untested."}, "notes": ["The surface stress is rough: in our test on one face of a metal, it went from 0.8 to 1.9 N/m with the mesh and the thickness.", "The cut breaks 8.6 Ag–O (2.28 Å) and 8.6 Ca–O (2.32 Å) bonds per nm², for the two new faces together.", "The slab's two sides differ, so its energy and stress are their means, and any pair of numbers is in the order of the terminations.", "The slab is bare and stoichiometric. A learned potential (PET-OMat) chose its cut and starting positions, from which r²SCAN relaxed it, with its middle held. A reconstruction may have been missed, and no other thickness was tried."], "caution": "The crystal's structure or ground state is in some doubt; see the notes after the results.", "values": {"mean_surface_energy_J_per_m2": 0.95, "work_function_eV": [5.64, 3.33], "mean_tensile_surface_stress_averaged_over_directions_N_per_m": 2.8, "outer_atoms_move_out_from_slab_middle_A": [{"Ag": 0.08, "O": 0.01}, {"O": 0.04, "Ca": -0.06}]}, "structure": {"cell": {"a": 6.842, "b": 9.106, "c": 3.406}, "sites": [["Ag", "4e", 0.25, 0.25, 0], ["Ca", "4d", 0, 0, 0.5], ["O", "4a", 0.25, 0, 0], ["O", "4g", 0, 0.25, 0.3654]], "relaxed_in": "r²SCAN", "starting_structure": "a calculated one from the Materials Project", "slab": {"atoms": 24, "thickness_A": 13.7, "surface_cell": {"a": 3.41, "b": 6.84, "gamma": 90.0}}}, "ground_state": {"method": "r²SCAN", "program": "dft", "energy_above_hull_meV_per_atom": 6, "magnetic_order": "none"}, "notes_on_the_results": {"notes": ["The remaining notes are on the crystal's structure and ground state.", "The crystal lies 6 meV per atom above another structure of this formula, one built by analogy with a form of SrAgO₂, in space group C2/m.", "By the formula's charges, there are holes on its Ag or its anions, which r²SCAN may spread too far. So the real crystal may have moments or a gap, as most other salts with such holes do in our calculations."]}, "run_times": {"this_property": ["The learned potential PET-OMat, first guess at the structure, which DFT may not use (8 atoms): 12 s on 4 vCPUs (AMD EPYC).", "The learned potential PET-OMat, screening and relaxations of candidate slabs, 3 runs (at most 112 atoms): from 29 s (1 face) to 3.2 min (13 faces) on 16 vCPUs (Intel Xeon), summing to 4.4 min.", "r²SCAN relaxation in a fixed cell, 3 runs (cell with vacuum): from 26 s (24 atoms, 66 k-points, 5 steps) to 81 s (48 atoms, 36 k-points, 5 steps) on 16 vCPUs (Intel Xeon), summing to 3.0 min.", "r²SCAN single point, 6 runs: from 18 s (8 atoms, 2,187 k-points) to 2.0 min (40 atoms, 81 k-points, cell with vacuum) on 16 vCPUs (Intel Xeon), summing to 5.7 min.", "Together these used 3.5 vCPU-hours.", "These runs were for 3 cuts of its faces together."]}}